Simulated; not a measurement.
{"formula": "Mg4SnSi", "space_group": "P4/mmm", "property": "band gap", "method": {"name": "HSE06, without phonons or spin–orbit coupling, but for the values that name the coupling", "program": "dft", "known_error": "In our tests on 27 semiconductors to which it gave under 1 eV, HSE06 missed the measured gap by 0.2 eV on average."}, "notes": ["The change that spin–orbit coupling makes to the gap is from HSE06 made self-consistent with it.", "The gap with the coupling is the one to compare with measurement.", "In our tests on 16 gaps under 4 eV, HSE06 with the coupling was 0.2 eV narrower than measured on average, and it can be 1 eV narrower in an ionic crystal.", "The remaining notes are on the crystal's structure and ground state.", "The ground state's two gaps alone don't show whether spin–orbit coupling has inverted the bands."], "caution": "Some of these results are doubtful; see the notes after them.", "structure": {"cell": {"a": 4.624, "c": 6.581}, "sites": [["Mg", "4i", 0, 0.5, 0.2607], ["Sn", "1a", 0, 0, 0], ["Si", "1d", 0.5, 0.5, 0.5]], "relaxed_in": "r²SCAN", "starting_structure": "a calculated one from the Alexandria database"}, "values": {"band_gap_eV": 0.27, "gap_type": "indirect", "valence_top_at": "Γ", "conduction_bottom_at": "M", "least_direct_gap_eV": 0.4, "least_direct_gap_at": "Γ", "band_gap_with_spin_orbit_eV": 0.16, "least_direct_gap_with_spin_orbit_eV": 0.29}, "ground_state": {"method": "r²SCAN", "program": "dft", "energy_above_hull_meV_per_atom": 20, "band_gap_eV": 0.18, "band_gap_with_spin_orbit_eV": 0.08, "magnetic_order": "none"}, "notes_on_the_results": {"notes": ["In so narrow a gap the coupling may have inverted the bands, which this calculation doesn't check."]}, "run_times": {"this_property": ["HSE06 single point (6 atoms, 108 k-points): 11 s on 16 vCPUs (AMD EPYC).", "HSE06 single point with band energies, 3 runs (6 atoms, 108 k-points, bands at 3 k-points): 11 to 12 s each on 16 vCPUs (AMD EPYC), summing to 35 s.", "HSE06+SOC single point (6 atoms, 108 k-points): 46 s on 16 vCPUs (AMD EPYC).", "HSE06+SOC single point with band energies, 2 runs (6 atoms, 108 k-points, bands at 3 k-points): 57 to 67 s each on 16 vCPUs (AMD EPYC).", "Together these used 58 vCPU-minutes."]}}